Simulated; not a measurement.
{"material": "amorphous Si₈₆Mg₁₄ oxide", "nominal_atomic_percent": {"Mg": 4.9, "O": 65.03, "Si": 30.07}, "how_its_cells_were_made": "The learned potential PET-MAD-S 1.6 cooled 6 melts of about 100 atoms (starting temperature 4300 to 4500 K) at 94 to 98 K/ps, with its pressure corrected to DFT's, to 45% of their starting temperature, and then to 300 K in a few ps. VASP, in r²SCAN+rVV10 without spin, then relaxed each glass's atoms and volume at 0 K. Springs kept the hot anions from pairing. So fast a quench leaves more disorder than a real glass has, and the composition may really crystallise or unmix.", "cell": "Number 4 of 6. One cell's values scatter about the glass's.", "atoms_in_the_cell": {"Mg": 5, "O": 65, "Si": 30}, "structure": {"method": "A learned potential's quench, last relaxed in r²SCAN+rVV10 by our DFT code.", "cubic_cell_side_angstrom": 11.317, "positions_angstrom": {"Mg": [[9.67, 7.42, 6.87], [9.61, 7.28, 3.92], [0.17, 5.04, 1.03], [11.27, 5.04, 9.39], [1.79, 0.21, 7.11]], "O": [[9.73, 8.59, 2.08], [8.29, 4.85, 3.65], [3.35, 10.04, 6.43], [2.19, 1.85, 8.54], [10.23, 4.57, 10.98], [7.87, 9.73, 6.0], [3.32, 8.62, 9.39], [2.89, 7.15, 0.65], [7.09, 5.46, 8.73], [1.42, 5.39, 10.75], [1.63, 8.18, 7.5], [1.55, 10.52, 8.68], [5.98, 5.17, 6.41], [9.58, 6.07, 5.55], [10.56, 10.96, 0.96], [7.74, 0.93, 5.2], [0.64, 1.56, 6.55], [10.62, 3.85, 4.83], [0.86, 8.93, 1.13], [5.35, 9.76, 7.93], [10.43, 8.47, 5.27], [1.74, 3.51, 4.05], [3.37, 9.58, 1.27], [5.33, 0.17, 5.73], [2.07, 4.78, 1.77], [8.38, 3.94, 1.27], [0.9, 1.28, 10.91], [0.61, 8.36, 9.88], [10.37, 6.68, 8.6], [2.07, 7.75, 2.99], [8.05, 6.58, 1.48], [10.29, 5.74, 2.36], [5.08, 7.11, 8.06], [8.07, 3.33, 10.03], [7.41, 7.39, 6.83], [5.44, 2.61, 0.88], [1.14, 10.01, 5.65], [5.56, 8.82, 5.47], [9.77, 2.0, 0.23], [1.37, 4.04, 6.65], [10.05, 11.1, 5.4], [6.73, 3.0, 7.79], [0.03, 10.13, 3.34], [3.86, 0.72, 1.77], [5.81, 2.75, 5.37], [8.24, 3.77, 5.95], [5.87, 8.52, 10.14], [2.88, 7.74, 5.33], [11.26, 3.3, 8.68], [5.55, 10.71, 0.22], [4.0, 3.13, 2.89], [3.45, 5.58, 3.8], [9.6, 9.12, 8.6], [7.75, 7.81, 4.15], [1.06, 5.91, 4.74], [3.24, 0.14, 10.58], [7.52, 9.05, 0.76], [4.13, 4.93, 0.23], [8.66, 0.16, 7.64], [3.14, 2.68, 10.81], [7.66, 10.48, 9.88], [10.14, 0.08, 9.77], [5.44, 3.64, 9.81], [5.88, 1.28, 3.28], [9.56, 7.81, 10.92]], "Si": [[2.86, 4.21, 3.14], [7.14, 8.39, 5.46], [2.33, 8.38, 1.51], [6.68, 3.69, 6.33], [10.7, 0.77, 11.11], [2.32, 1.44, 10.13], [2.21, 8.89, 6.18], [6.38, 6.3, 7.52], [8.59, 11.17, 6.06], [9.2, 4.63, 5.0], [1.78, 8.99, 8.93], [9.13, 3.45, 11.23], [4.83, 1.93, 2.23], [6.65, 9.72, 10.9], [10.39, 7.98, 9.54], [0.82, 4.3, 5.15], [4.99, 10.04, 6.37], [2.67, 5.58, 0.39], [10.96, 9.69, 1.85], [6.87, 3.87, 9.13], [2.36, 6.72, 4.2], [8.99, 10.63, 8.97], [3.98, 10.93, 0.6], [4.54, 3.42, 11.1], [6.19, 1.26, 4.88], [4.86, 8.51, 8.88], [8.75, 5.24, 2.15], [11.0, 9.91, 4.91], [0.93, 2.71, 7.6], [8.68, 7.97, 0.96]]}}, "density": {"method": "The volume that VASP's r²SCAN+rVV10 gave after the learned potential's quench.", "known_error": "It was 4% from the measured density (root mean square) in 45 oxide glasses and dense films.", "g_per_cm3": 2.3}, "thermal_conductivity": {"method": "Calculated by the harmonic theory of Allen and Feldman, in r²SCAN+rVV10 without spin, by our plane-wave PAW DFT code. That relaxed the cell's atoms again at its volume, to 0.003 eV/Å, and found its force constants by perturbation theory, at 500 eV and Γ. They were interpolated to 4×4×4 wavevectors, with the long-ranged forces of the Born charges. A mode's diffusivity sums its couplings to the others by the heat flux, and we gave that sum's delta function a Gaussian's standard deviation of 1.5 meV, which is four spacings of the lower half of the modes. The modes have Bose–Einstein statistics, and the structure is frozen at every temperature. Anharmonicity, the long free paths of sound waves, any electrons' heat and a film's interfaces are left out.", "known_error": "It usually reads low, and it failed its check on films. For about 55 bulk oxide glasses at room temperature, it gave a median 0.8 of the measured value, and 0.65 to 1.1 for eight in ten. About a quarter of those were measured as diffusivities, which we multiplied by our own heat capacities. For 19 oxide and nitride films the median was 0.8 too, but that range was 0.5 to 1.6, and it predicted the changes between one laboratory's films no better than assuming none. In–Zn and In–Ga–Zn oxides read 0.45 to 0.75, and no oxide of Hf or Zr could be checked. Other temperatures are nearly unchecked, and the cold values can be much lower still, as Si₃N₄'s was at 100 K.", "at_300_k_w_per_m_k": 0.942, "along_x_y_and_z_at_300_k_w_per_m_k": [0.907, 0.958, 0.962], "by_temperature_w_per_m_k": {"100 K": 0.472, "150 K": 0.656, "200 K": 0.783, "250 K": 0.874, "300 K": 0.942, "400 K": 1.03, "500 K": 1.09, "600 K": 1.13}}, "dielectric_response": {"method": "Perturbation theory in r²SCAN+rVV10 by our DFT code, on a shifted 2×2×2 mesh, with the ions' part from the harmonic modes at Γ. One soft mode can dominate that part in a cell.", "known_error": "These weren't themselves checked against measurements. In 356 oxide cells both constants were a median 2% above those of a method in VASP, whose static constant erred by about 25% against measured oxides. That one was 1.6 to 1.8 times too high for five of nine films with much La or Zr, and only 0.4 to 0.6 of the four highest measured constants, those of Nb₂O₅, SrTa₂O₆, LaLuO₃ and a bismuth borate.", "electronic_dielectric_constant": 2.21, "static_dielectric_constant": 4.33, "mean_born_charges_e": {"Mg": 1.93, "O": -1.62, "Si": 3.18}}, "run_times": ["r²SCAN+rVV10 relaxation, perturbation theory with a field and Allen–Feldman sums in our DFT code (100 atoms): 431 s on 16 vCPUs (AMD EPYC)."]}